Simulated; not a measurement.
{"subject": "Diffusion of Cl along the coincidence interface of Ir(111) with N-terminated WC-type TaN(0001)", "series": ["Solutes and the host's own atoms diffusing along the coincidence interface of Ir(111) with N-terminated WC-type TaN(0001), in which the moving element changes", "Diffusion of Cl along interfaces of Ir (fcc), in which the liner or cap changes"], "method": "Plane-wave PAW r²SCAN, at a cutoff of 570 eV, with no spin–orbit coupling, zero-point energy, tunnelling or entropy. The periodic cell has 184 sites and one defect, 10.9 Å from its images. Its size is fixed, as are the atoms at its second interface, 12.8 Å away through the Ir and 10.0 Å on the other side. The perfect crystal's cell has 108 sites, and meshes that are about as dense. A learned potential proposed the defect's forms and the hops between them, some of several atoms at once, from 4.5 Å into the Ir, where heights are negative, to 1.0 Å beyond the interface. The guest wasn't tried on the sites of the TaN or inside that, where it may lie lower. An optimiser of ours then relaxed on r²SCAN's forces the forms that might be lowest, and the forms and saddles of the lowest routes, aiming at 0.03 eV/Å, on 4 k-points and with a Gaussian smearing of 0.25 eV. Those runs had no spin. It passed by those of the host's hops that the potential, corrected by the case's DFT results, put about 0.3 eV or more under their route's top. For some lesser hop it found only a path that stays under the route's top, and no saddle. Hops in which atoms pass from site to site in a ring round the cell were left out. Each relaxed hop was traced from end to end, in steps that move no atom by more than about 1 Å, so a short one may have no points but its ends and its top. No frequencies were calculated. Each energy is a single point on 25 k-points, with a search for lower electronic states, extrapolated from a smearing of 0.15 eV. There the program solves a few k-points and interpolates to the rest, and the search's trials take a coarser mesh. The other methods are such single points on r²SCAN's deciding structures, on 25 k-points, scaled to their own volume of Ir: PBEsol (480 eV, lengths × 0.9959) and RPBE (480 eV, lengths × 1.011). Lengths, charges and moments are r²SCAN's. A route is a chain of hops that carries Cl on without end, at least partly along the named direction, and its migration barrier is its highest point over that defect's lowest form. A guest and its vacancy or extra atom travel together, within about half the cell's width, so routes on which they part are left out. Each activation energy counts from the lowest state in its own cell, so where the interface binds the mover it can have a higher one than the crystal and still carry more. An activation energy adds the cost of forming that defect from the lowest state of Cl in the same cell, with the host's atoms taken from or given to the perfect crystal.", "known_errors": "In random cases without a gap, a second search, twice as hard and on another potential, changed the easiest direction's value by 0.03 eV on average (2% of the mean value), and by over 0.1 eV in 4 of 32, and the other direction's by 0.02 eV on average (1% of the mean value), and by over 0.1 eV in 3 of 32. In tests, mostly of metals' grain boundaries, a new search in a cell of about twice the area changed the easiest direction's value by 0.15 eV on average (8% of the mean value), and by over 0.1 eV in 7 of 12, and the other direction's by 0.13 eV on average (6% of the mean value), and by over 0.1 eV in 3 of 11. One ordered boundary or interface at 0 K isn't a real one, which is more disordered and has many routes.", "lab_check": "This sort missed its lab check, of activation energies along wires' interfaces. Differences between liners or caps were off by 0.39 eV, or 128% of their measured size. Real liners and caps are often amorphous, and ours are crystals.", "clean_interface": {"method": "r²SCAN", "surface_cells_of_wire_and_partner": [16, 13], "angle_between_their_shortest_lattice_vectors_deg": 13.9, "wire_strain_percent": 0, "partner_principal_strains_percent": [2.7, 2.7], "wire_thickness_A": 12.8, "partner_thickness_A": 10.0, "wire_atoms_in_a_full_layer": 16, "wire_atoms_added_at_the_interface": -3, "wires_outer_layers": [{"atoms": 13, "spacing_from_the_partners_first_layer_A": 1.84}], "pairs_across_the_interface": {"Ir-N": {"shortest_A": 1.97, "within_2.54_A": {"pairs_per_nm2": 12.7, "mean_A": 1.99}}, "Ir-Ta": {"shortest_A": 3.02, "within_3.73_A": {"pairs_per_nm2": 28.3, "mean_A": 3.42}}}, "work_of_separation_J_m2": 2.95, "parted_face": "The faces keep the interface's own arrangement or number of atoms, so they aren't both perfect.", "work_of_adhesion_against_a_perfect_face_J_m2": 2.29, "work_of_parting_one_layer_within_the_wire_J_m2": 4.73, "found_by": "learned potentials' searches over translations and the number of the wire's atoms, with the lowest forms relaxed in r²SCAN. The orientation and termination were chosen, and the interface was kept sharp."}, "in_the_perfect_crystal": [{"defect": "Cl on a site", "searched": {"PET-MAD": {"starts": 5, "forms": 1}, "r²SCAN": {"forms": 1}}, "forms": [{"form": "A", "Cl": {"neighbours_A": {"Ir": [2.34, 2.34, 2.34]}, "next_atom_beyond_those_A": 2.84, "Voronoi_volume_A3": 14.7, "from_the_nearest_Ir_site_A": 0.6, "Bader_charge_e": -0.31}, "over_the_lowest_form_eV": {"r²SCAN": 0.0}}], "lowest_form_over_the_lowest_state_of_Cl_here_eV": {"r²SCAN": 0.2, "PBEsol": 0.0, "RPBE": 0.1}}, {"defect": "Cl in place of Ir, with one Ir vacancy", "searched": {"PET-MAD": {"starts": 26, "forms": 10, "paths": 221}, "r²SCAN": {"forms": 2, "paths": 1, "further_tops_looked_at": 5}}, "forms": [{"form": "A", "Cl": {"neighbours_A": {"Ir": [2.4, 2.4, 2.4, 2.4]}, "next_atom_beyond_those_A": 3.08, "Voronoi_volume_A3": 17.7, "from_the_nearest_Ir_site_A": 1.36, "Bader_charge_e": -0.37}, "emptiest_Ir_site_before_it_was_emptied": {"neighbours_A": {"Ir": [2.72, 2.72, 2.72, 2.72, 2.72, 2.72, 2.72, 2.72, 2.72, 2.72, 2.72, 2.72]}, "next_atom_beyond_those_A": 3.84, "Voronoi_volume_A3": 14.2}, "nearest_atom_to_that_site_now_A": 1.36, "Cl_to_that_A": 1.36, "over_the_lowest_form_eV": {"r²SCAN": 0.0}}, {"form": "B", "Cl": {"neighbours_A": {"Ir": [2.32, 2.35, 2.37]}, "next_atom_beyond_those_A": 2.79, "Voronoi_volume_A3": 14.8, "from_the_nearest_Ir_site_A": 0.63, "Bader_charge_e": -0.32}, "emptiest_Ir_site_before_it_was_emptied": {"neighbours_A": {"Ir": [2.72, 2.72, 2.72, 2.72, 2.72, 2.72, 2.72, 2.72, 2.72, 2.72, 2.72, 2.72]}, "next_atom_beyond_those_A": 3.84, "Voronoi_volume_A3": 14.2}, "nearest_atom_to_that_site_now_A": 2.52, "Cl_to_that_A": 4.37, "over_the_lowest_form_eV": {"r²SCAN": 1.72}}], "lowest_form_over_the_lowest_state_of_Cl_here_eV": {"r²SCAN": 0.0, "PBEsol": 0.2, "RPBE": 0.0}, "main_hops": [{"hop": 1, "between_forms": ["A", "B"], "atoms_that_move_A": [["Ir", 2.63], ["Cl", 1.42]], "Cl_at_the_top": {"neighbours_A": {"Ir": [2.35, 2.39, 2.46, 2.46, 2.53]}, "next_atom_beyond_those_A": 3.03, "Voronoi_volume_A3": 16.0, "Bader_charge_e": -0.35}, "top_over_its_two_ends_eV": {"r²SCAN": [3.19, 1.47]}, "top_over_the_lowest_form_eV": {"r²SCAN": 3.19}}], "lowest_route_in_any_direction": {"hops_in_a_repeat": 6, "repeat_A": 2.72, "highest_hop": 1, "migration_barrier_eV": {"r²SCAN": 3.19, "PBEsol": 3.26, "RPBE": 2.98}}}, {"defect": "Cl as an interstitial, or on a site beside an interstitial Ir atom", "not_calculated": "The learned potential put this defect's forms, and any routes that it found, over 1 eV above another's."}], "at_the_interface": [{"defect": "Cl on a site", "searched": {"PET-MAD": {"starts": 45, "forms": 29}, "r²SCAN": {"forms": 1}}, "forms": [{"form": "A", "Cl": {"height_A": -1.02, "neighbours_A": {"N": [2.19], "Ir": [2.24, 2.62]}, "next_atom_beyond_those_A": 3.13, "Voronoi_volume_A3": 19.8, "from_the_nearest_Ir_site_A": 1.04, "Bader_charge_e": -0.28}, "over_the_lowest_form_eV": {"r²SCAN": 0.0}}], "lowest_form_over_the_lowest_state_of_Cl_here_eV": {"r²SCAN": 0.0, "PBEsol": 0.0, "RPBE": 0.0}}, {"defect": "Cl in place of Ir, with one Ir vacancy", "searched": {"PET-MAD": {"starts": 292, "forms": 277, "paths": 474}, "r²SCAN": {"forms": 31, "paths": 16, "further_tops_looked_at": 13}}, "forms": [{"form": "A", "Cl": {"height_A": -1.19, "neighbours_A": {"Ir": [2.34, 2.36], "N": [2.52]}, "next_atom_beyond_those_A": 2.84, "Voronoi_volume_A3": 19.7, "from_the_nearest_Ir_site_A": 1.03, "Bader_charge_e": -0.29}, "emptiest_Ir_site_before_it_was_emptied": {"height_A": -0.92, "neighbours_A": {"N": [1.98]}, "next_atom_beyond_those_A": 2.57, "Voronoi_volume_A3": 14.3}, "nearest_atom_to_that_site_now_A": 1.93, "Cl_to_that_A": 1.93, "over_the_lowest_form_eV": {"r²SCAN": 0.0}}, {"form": "B", "Cl": {"height_A": -1.18, "neighbours_A": {"Ir": [2.34, 2.36], "N": [2.56, 2.77]}, "next_atom_beyond_those_A": 2.95, "Voronoi_volume_A3": 19.6, "from_the_nearest_Ir_site_A": 2.07, "Bader_charge_e": -0.29}, "emptiest_Ir_site_before_it_was_emptied": {"height_A": -0.9, "neighbours_A": {"N": [2.02]}, "next_atom_beyond_those_A": 2.53, "Voronoi_volume_A3": 15.9}, "nearest_atom_to_that_site_now_A": 2.2, "Cl_to_that_A": 2.47, "over_the_lowest_form_eV": {"r²SCAN": 0.05}}, {"form": "C", "Cl": {"height_A": -1.22, "neighbours_A": {"Ir": [2.26, 2.32], "N": [2.49]}, "next_atom_beyond_those_A": 2.98, "Voronoi_volume_A3": 19.8, "from_the_nearest_Ir_site_A": 0.72, "Bader_charge_e": -0.32}, "emptiest_Ir_site_before_it_was_emptied": {"height_A": -3.05, "neighbours_A": {"Ir": [2.57, 2.67, 2.69, 2.7, 2.72, 2.72, 2.75, 2.75, 2.76, 2.78, 2.82, 2.86]}, "next_atom_beyond_those_A": 3.63, "Voronoi_volume_A3": 14.4}, "nearest_atom_to_that_site_now_A": 2.41, "Cl_to_that_A": 2.41, "over_the_lowest_form_eV": {"r²SCAN": 0.08}}, {"form": "D", "Cl": {"height_A": -1.59, "neighbours_A": {"Ir": [2.36, 2.37, 2.38]}, "next_atom_beyond_those_A": 2.8, "Voronoi_volume_A3": 20.1, "from_the_nearest_Ir_site_A": 1.87, "Bader_charge_e": -0.32}, "emptiest_Ir_site_before_it_was_emptied": {"height_A": -0.94, "neighbours_A": {"N": [1.97]}, "next_atom_beyond_those_A": 2.57, "Voronoi_volume_A3": 15.5}, "nearest_atom_to_that_site_now_A": 2.03, "Cl_to_that_A": 2.13, "over_the_lowest_form_eV": {"r²SCAN": 0.58}}, {"form": "E", "Cl": {"height_A": -1.05, "neighbours_A": {"Ir": [2.23, 2.41, 2.57], "N": [2.27]}, "next_atom_beyond_those_A": 3.18, "Voronoi_volume_A3": 17.0, "from_the_nearest_Ir_site_A": 1.34, "Bader_charge_e": -0.29}, "emptiest_Ir_site_before_it_was_emptied": {"height_A": -3.08, "neighbours_A": {"Ir": [2.53, 2.64, 2.68, 2.69, 2.7, 2.7, 2.71, 2.72, 2.73, 2.73]}, "next_atom_beyond_those_A": 3.8, "Voronoi_volume_A3": 15.8}, "nearest_atom_to_that_site_now_A": 1.59, "Cl_to_that_A": 3.17, "host_atoms_well_off_their_sites": 1, "over_the_lowest_form_eV": {"r²SCAN": 2.74}}], "lowest_form_over_the_lowest_state_of_Cl_here_eV": {"r²SCAN": 0.98, "PBEsol": 1.15, "RPBE": 0.72}, "main_hops": [{"hop": 1, "between_forms": ["E", "one that isn't listed"], "atoms_that_move_A": [["Cl", 1.72], ["Ir", 1.58]], "Cl_at_the_top": {"height_A": -1.11, "neighbours_A": {"Ir": [2.26, 2.26], "N": [2.32]}, "next_atom_beyond_those_A": 2.89, "Voronoi_volume_A3": 17.3, "Bader_charge_e": -0.26}, "top_over_the_lowest_form_eV": {"r²SCAN": 2.87}}, {"hop": 2, "between_forms": ["D", "E"], "atoms_that_move_A": [["Cl", 1.56], ["Ir", 1.44]], "Cl_at_the_top": {"height_A": -1.12, "neighbours_A": {"Ir": [2.26, 2.3], "N": [2.47]}, "next_atom_beyond_those_A": 2.79, "Voronoi_volume_A3": 16.9, "Bader_charge_e": -0.29}, "top_over_its_two_ends_eV": {"r²SCAN": [2.32, 0.16]}, "top_over_the_lowest_form_eV": {"r²SCAN": 2.9}}], "lowest_route_along_[-101]": {"hops_in_a_repeat": 23, "repeat_A": {"[-101]": 5.44, "[1-21]": 9.42}, "highest_hop": 2, "migration_barrier_eV": {"r²SCAN": 2.9, "PBEsol": 3.04, "RPBE": 2.97}}, "lowest_route_along_[1-21]": {"hops_in_a_repeat": 23, "repeat_A": {"[-101]": 5.44, "[1-21]": 9.42}, "highest_hop": 2, "migration_barrier_eV": {"r²SCAN": 2.9, "PBEsol": 3.04, "RPBE": 2.97}}}, {"defect": "Cl as an interstitial, or on a site beside an interstitial Ir atom", "searched": {"PET-MAD": {"starts": 335, "forms": 192, "paths": 602}, "r²SCAN": {"forms": 31, "paths": 11, "further_tops_looked_at": 24}}, "forms": [{"form": "A", "Cl": {"height_A": -1.12, "neighbours_A": {"Ir": [2.27, 2.3, 2.47], "N": [2.42]}, "next_atom_beyond_those_A": 2.8, "Voronoi_volume_A3": 16.4, "from_the_nearest_Ir_site_A": 2.09, "Bader_charge_e": -0.32}, "over_the_lowest_form_eV": {"r²SCAN": 0.0}}, {"form": "B", "Cl": {"height_A": -1.13, "neighbours_A": {"Ir": [2.31, 2.38, 2.39, 2.67], "N": [2.49, 2.84]}, "next_atom_beyond_those_A": 3.0, "Voronoi_volume_A3": 16.0, "from_the_nearest_Ir_site_A": 2.23, "Bader_charge_e": -0.32}, "over_the_lowest_form_eV": {"r²SCAN": 0.04}}, {"form": "C", "Cl": {"height_A": -1.03, "neighbours_A": {"Ir": [2.24, 2.53], "N": [2.33]}, "next_atom_beyond_those_A": 2.9, "Voronoi_volume_A3": 19.3, "from_the_nearest_Ir_site_A": 1.75, "Bader_charge_e": -0.29}, "Ir_atom_farthest_off_a_site": {"height_A": -0.92, "neighbours_A": {"N": [2.05]}, "next_atom_beyond_those_A": 2.54, "Voronoi_volume_A3": 14.5, "from_the_nearest_Ir_site_A": 2.22}, "Cl_to_that_A": 3.47, "host_atoms_well_off_their_sites": 2, "over_the_lowest_form_eV": {"r²SCAN": 0.05}}, {"form": "D", "Cl": {"height_A": -1.08, "neighbours_A": {"Ir": [2.25, 2.3, 2.4], "N": [2.44]}, "next_atom_beyond_those_A": 2.75, "Voronoi_volume_A3": 16.4, "from_the_nearest_Ir_site_A": 1.77, "Bader_charge_e": -0.32}, "Ir_atom_farthest_off_a_site": {"height_A": -0.87, "neighbours_A": {"N": [2.03]}, "next_atom_beyond_those_A": 2.59, "Voronoi_volume_A3": 14.9, "from_the_nearest_Ir_site_A": 2.15}, "Cl_to_that_A": 3.36, "host_atoms_well_off_their_sites": 1, "over_the_lowest_form_eV": {"r²SCAN": 0.06}}, {"form": "E", "Cl": {"height_A": -1.08, "neighbours_A": {"Ir": [2.3, 2.32, 2.42, 2.82], "N": [2.6, 2.75, 2.81]}, "next_atom_beyond_those_A": 3.12, "Voronoi_volume_A3": 16.3, "from_the_nearest_Ir_site_A": 1.17, "Bader_charge_e": -0.33}, "Ir_atom_farthest_off_a_site": {"height_A": -0.83, "neighbours_A": {"N": [2.01], "Cl": [2.32]}, "next_atom_beyond_those_A": 2.62, "Voronoi_volume_A3": 14.3, "from_the_nearest_Ir_site_A": 2.12}, "Cl_to_that_A": 2.32, "host_atoms_well_off_their_sites": 2, "over_the_lowest_form_eV": {"r²SCAN": 0.52}}], "lowest_form_over_the_lowest_state_of_Cl_here_eV": {"r²SCAN": 0.91, "PBEsol": 0.66, "RPBE": 1.12}, "main_hops": [{"hop": 1, "between_forms": ["D", "E"], "atoms_that_move_A": [["Cl", 3.37], ["Ir", 2.08], ["Ir", 1.98]], "Cl_at_the_top": {"height_A": -1.01, "neighbours_A": {"Ir": [2.32, 2.33, 2.34, 2.37], "N": [2.52, 2.64]}, "next_atom_beyond_those_A": 2.97, "Voronoi_volume_A3": 14.6, "Bader_charge_e": -0.35}, "top_over_its_two_ends_eV": {"r²SCAN": [1.79, 1.33]}, "top_over_the_lowest_form_eV": {"r²SCAN": 1.85}}], "lowest_route_along_[-101]": {"hops_in_a_repeat": 10, "repeat_A": {"[-101]": 5.44, "[1-21]": 9.42}, "highest_hop": 1, "migration_barrier_eV": {"r²SCAN": 1.85, "PBEsol": 2.06, "RPBE": 1.68}}, "lowest_route_along_[1-21]": {"hops_in_a_repeat": 10, "repeat_A": {"[-101]": 5.44, "[1-21]": 9.42}, "highest_hop": 1, "migration_barrier_eV": {"r²SCAN": 1.85, "PBEsol": 2.06, "RPBE": 1.68}}}], "result": {"in the perfect crystal": {"carried_in_r²SCAN_by": "Cl in place of Ir, with one Ir vacancy", "activation_energy_eV": {"r²SCAN": 3.19, "PBEsol": 3.47, "RPBE": 2.98}}, "along [-101]": {"carried_in_r²SCAN_by": "Cl as an interstitial, or on a site beside an interstitial Ir atom", "activation_energy_eV": {"r²SCAN": 2.76, "PBEsol": 2.72, "RPBE": 2.8}}, "along [1-21]": {"carried_in_r²SCAN_by": "Cl as an interstitial, or on a site beside an interstitial Ir atom", "activation_energy_eV": {"r²SCAN": 2.76, "PBEsol": 2.72, "RPBE": 2.8}}, "segregation_energy_eV_negative_if_bound": {"r²SCAN": -3.7, "PBEsol": -3.66, "RPBE": -3.67}, "easiest_top_over_the_lowest_state_in_the_perfect_crystal_eV": {"r²SCAN": -0.94, "PBEsol": -0.94, "RPBE": -0.87}, "easiest_direction_less_the_perfect_crystal_eV": {"r²SCAN": -0.43, "PBEsol": -0.74, "RPBE": -0.18}, "agreement": "The methods agree on the sign. In r²SCAN, PBEsol and RPBE the activation energy is lower along the interface. They span 0.56 eV, or 76% of the largest.", "with_the_segregation_energy_counted": {"about": "That difference plus the segregation energy is the change in the activation energy of the flux of Cl, while it's dilute and in equilibrium with the perfect crystal. A strongly bound one soon fills its sites, and then gains less.", "easiest_direction_less_the_perfect_crystal_eV": {"r²SCAN": -4.13, "PBEsol": -4.4, "RPBE": -3.85}, "agreement": "The methods agree on the sign. In r²SCAN, PBEsol and RPBE that flux has a lower activation energy along the interface. They span 0.55 eV, or 13% of the largest."}, "log10_rates": {"about": "The common logarithm of (kT/h) exp(−E/kT), per second, with that activation energy as E. The prefactor is assumed, and entropies and correlation are left out, so it may be off by a few powers of ten.", "at_100_C": {"easiest direction": {"r²SCAN": -24.4, "PBEsol": -23.8, "RPBE": -24.9, "spread": 1.1}, "perfect crystal": {"r²SCAN": -30.2, "PBEsol": -34.0, "RPBE": -27.4, "spread": 6.6}}, "at_400_C": {"easiest direction": {"r²SCAN": -7.5, "PBEsol": -7.2, "RPBE": -7.8, "spread": 0.6}, "perfect crystal": {"r²SCAN": -10.7, "PBEsol": -12.8, "RPBE": -9.2, "spread": 3.6}}}}, "structures": {"of": "Cl as an interstitial, or on a site beside an interstitial Ir atom, at the interface, relaxed in r²SCAN", "cell_A": [[10.8748, 0.0, 0.0], [-5.4374, 9.4178, 0.0], [-0.4424, 0.3898, 22.8331]], "interface_at_z_A": 11.42, "symbols": "Ta Ta Ta Ta Ta Ta Ta Ta Ta Ta Ta Ta Ta N N N N N N N N N N N N N Ir Ir Ir Ir Ir Ir Ir Ir Ir Ir Ir Ir Ir Ir Ir Ir N N N N N N N N N N N N N Ta Ta Ta Ta Ta Ta Ta Ta Ta Ta Ta Ta Ta N N N N N N N N N N N N N Ta Ta Ta Ta Ta Ta Ta Ta Ta Ta Ta Ta Ta N N N N N N N N N N N N N Ir Ir Ir Ir Ir Ir Ir Ir Ir Ir Ir Ir Ir Ir Ir Ir Ir Ir Ir Ir Ir Ir Ir Ir Ir Ir Ir Ir Ir Ir Ir Ir Ir Ir Ir Ir Ir Ir Ir Ir Ir Ir Ir Ir Ir Ir Ir Ir Ir Ir Ir Ir Ir Ir Ir Ir Ir Ir Ir Ir Ir Ir Ir Ir Ir Ir Ir Ir Ir Ir Ir Ir Ir Ir Ir Ir Ir Cl", "lowest_form_A": [[4.24, 8.22, 19.28], [6.31, 6.03, 19.2], [-3.7, 8.93, 19.24], [8.37, 3.82, 19.23], [-1.63, 6.71, 19.24], [-0.82, 9.67, 19.27], [-0.36, 1.66, 19.29], [0.43, 4.55, 19.25], [1.27, 7.48, 19.29], [7.55, 0.94, 19.28], [2.52, 2.43, 19.24], [3.36, 5.34, 19.24], [5.44, 3.14, 19.21], [6.0, 7.68, 20.37], [-2.93, 5.48, 20.34], [-2.02, 8.35, 20.38], [-0.93, 3.29, 20.42], [-0.01, 6.17, 20.42], [0.79, 9.21, 20.48], [1.41, 1.15, 20.45], [2.12, 4.19, 20.41], [3.01, 7.04, 20.4], [9.27, 0.47, 20.51], [4.17, 2.06, 20.4], [5.05, 4.89, 20.34], [7.04, 2.67, 20.37], [-0.43, 0.52, 22.31], [-1.57, 2.99, 22.34], [-3.02, 5.28, 22.33], [-4.5, 7.58, 22.34], [2.23, 0.54, 22.32], [1.05, 2.86, 22.46], [-0.28, 5.34, 22.25], [-1.76, 7.7, 22.26], [5.24, 0.46, 22.2], [3.84, 2.7, 22.31], [2.41, 5.04, 22.28], [1.03, 7.58, 22.39], [7.89, 0.48, 22.34], [6.6, 2.84, 22.31], [5.12, 5.13, 22.32], [3.67, 7.46, 22.26], [5.85, 7.8, 12.41], [-2.88, 5.51, 12.3], [-2.14, 8.41, 12.38], [-0.71, 3.32, 12.38], [-0.09, 6.21, 12.45], [0.89, 9.19, 12.29], [1.29, 1.16, 12.42], [2.13, 4.07, 12.32], [2.92, 7.11, 12.35], [9.3, 0.51, 12.42], [4.25, 1.92, 12.29], [5.01, 4.82, 12.29], [7.14, 2.68, 12.29], [4.18, 8.2, 13.54], [6.27, 6.02, 13.46], [-3.73, 8.92, 13.54], [8.4, 3.84, 13.49], [-1.68, 6.75, 13.54], [-0.8, 9.64, 13.46], [-0.38, 1.69, 13.56], [0.47, 4.57, 13.52], [1.24, 7.49, 13.5], [7.54, 0.97, 13.48], [2.57, 2.41, 13.48], [3.36, 5.34, 13.45], [5.47, 3.14, 13.46], [5.88, 7.71, 14.99], [-2.91, 5.53, 14.96], [-2.06, 8.44, 15.0], [-0.81, 3.36, 15.0], [0.02, 6.27, 15.02], [0.85, 9.17, 14.97], [1.29, 1.2, 15.01], [2.13, 4.11, 14.97], [2.94, 7.0, 14.98], [9.21, 0.48, 15.01], [4.21, 1.92, 14.96], [5.04, 4.84, 14.94], [7.13, 2.64, 14.96], [4.2, 8.2, 16.39], [6.29, 6.03, 16.35], [-3.73, 8.93, 16.39], [8.39, 3.84, 16.37], [-1.64, 6.75, 16.38], [-0.81, 9.65, 16.37], [-0.39, 1.68, 16.41], [0.44, 4.58, 16.38], [1.27, 7.48, 16.39], [7.55, 0.95, 16.39], [2.54, 2.41, 16.37], [3.37, 5.31, 16.36], [5.46, 3.13, 16.34], [5.89, 7.72, 17.76], [-2.9, 5.53, 17.74], [-2.05, 8.45, 17.77], [-0.82, 3.36, 17.78], [0.03, 6.27, 17.79], [0.86, 9.17, 17.81], [1.29, 1.2, 17.78], [2.11, 4.11, 17.76], [2.94, 7.0, 17.78], [9.23, 0.47, 17.82], [4.2, 1.93, 17.76], [5.03, 4.83, 17.73], [7.13, 2.63, 17.76], [-4.0, 8.74, 1.68], [0.12, 1.69, 1.71], [-1.23, 4.09, 1.68], [-2.61, 6.41, 1.66], [-1.25, 8.75, 1.64], [2.86, 1.65, 1.7], [1.48, 4.05, 1.69], [0.1, 6.41, 1.67], [1.5, 8.75, 1.68], [5.6, 1.66, 1.65], [4.22, 3.99, 1.66], [2.84, 6.35, 1.66], [4.2, 8.73, 1.67], [8.31, 1.71, 1.67], [6.94, 4.04, 1.65], [5.54, 6.36, 1.66], [-2.6, 7.97, 3.86], [1.49, 0.9, 3.9], [0.12, 3.26, 3.88], [-1.25, 5.62, 3.9], [0.13, 7.97, 3.89], [4.22, 0.89, 3.87], [2.86, 3.23, 3.87], [1.49, 5.59, 3.88], [2.85, 7.95, 3.87], [6.92, 0.89, 3.87], [5.57, 3.24, 3.87], [4.2, 5.58, 3.87], [5.55, 7.95, 3.89], [9.63, 0.91, 3.9], [8.27, 3.26, 3.88], [6.91, 5.6, 3.87], [-1.24, 7.17, 6.11], [2.86, 0.11, 6.09], [1.48, 2.46, 6.1], [0.12, 4.81, 6.08], [1.5, 7.18, 6.07], [5.58, 0.1, 6.11], [4.21, 2.46, 6.11], [2.84, 4.8, 6.1], [4.22, 7.16, 6.07], [2.85, 9.52, 6.09], [6.92, 2.47, 6.11], [5.56, 4.8, 6.1], [-3.94, 7.17, 6.09], [0.14, 0.11, 6.08], [-1.25, 2.47, 6.11], [-2.6, 4.82, 6.12], [0.17, 6.41, 8.2], [-1.19, 8.77, 8.32], [2.85, 1.7, 8.32], [1.44, 4.0, 8.3], [2.92, 6.34, 8.25], [1.51, 8.72, 8.3], [5.58, 1.67, 8.35], [4.18, 3.99, 8.35], [5.59, 6.34, 8.32], [4.23, 8.72, 8.28], [8.24, 1.66, 8.33], [6.9, 4.02, 8.32], [-2.56, 6.44, 8.34], [-3.93, 8.77, 8.29], [0.08, 1.68, 8.3], [-1.28, 4.06, 8.34], [-2.54, 8.12, 10.44], [4.2, 1.08, 10.5], [2.64, 3.32, 10.52], [4.38, 5.41, 10.5], [2.99, 7.8, 10.45], [6.87, 0.64, 10.56], [7.99, 3.1, 10.52], [5.62, 7.94, 10.44], [9.57, 0.8, 10.47], [7.04, 5.63, 10.5], [1.42, 0.94, 10.46], [-0.13, 3.23, 10.49], [-1.2, 5.9, 10.78], [1.01, 6.33, 10.3]], "top_of_the_easiest_route_A": [[4.24, 8.22, 19.28], [6.31, 6.03, 19.2], [-3.7, 8.93, 19.24], [8.37, 3.82, 19.23], [-1.63, 6.71, 19.24], [-0.82, 9.67, 19.27], [-0.36, 1.66, 19.29], [0.43, 4.55, 19.25], [1.27, 7.48, 19.29], [7.55, 0.94, 19.28], [2.52, 2.43, 19.24], [3.36, 5.34, 19.24], [5.44, 3.14, 19.21], [6.0, 7.68, 20.37], [-2.93, 5.48, 20.34], [-2.02, 8.35, 20.38], [-0.93, 3.29, 20.42], [-0.01, 6.17, 20.42], [0.79, 9.21, 20.48], [1.41, 1.15, 20.45], [2.12, 4.19, 20.41], [3.01, 7.04, 20.4], [9.27, 0.47, 20.51], [4.17, 2.06, 20.4], [5.05, 4.89, 20.34], [7.04, 2.67, 20.37], [-0.43, 0.52, 22.31], [-1.57, 2.99, 22.34], [-3.02, 5.28, 22.33], [-4.5, 7.58, 22.34], [2.23, 0.54, 22.32], [1.05, 2.86, 22.46], [-0.28, 5.34, 22.25], [-1.76, 7.7, 22.26], [5.24, 0.46, 22.2], [3.84, 2.7, 22.31], [2.41, 5.04, 22.28], [1.03, 7.58, 22.39], [7.89, 0.48, 22.34], [6.6, 2.84, 22.31], [5.12, 5.13, 22.32], [3.67, 7.46, 22.26], [5.84, 7.74, 12.42], [-2.96, 5.5, 12.36], [-2.19, 8.31, 12.43], [-0.72, 3.27, 12.38], [-0.05, 6.16, 12.32], [0.71, 9.02, 12.39], [1.3, 1.12, 12.43], [2.16, 4.0, 12.33], [2.88, 6.9, 12.41], [9.28, 0.47, 12.39], [4.24, 1.82, 12.33], [5.05, 4.66, 12.39], [7.2, 2.56, 12.24], [4.15, 8.14, 13.53], [6.24, 5.96, 13.49], [-3.77, 8.87, 13.56], [8.39, 3.77, 13.47], [-1.67, 6.64, 13.52], [-0.85, 9.57, 13.52], [-0.4, 1.62, 13.55], [0.46, 4.52, 13.48], [1.23, 7.4, 13.51], [7.53, 0.87, 13.49], [2.56, 2.34, 13.5], [3.36, 5.24, 13.5], [5.52, 3.02, 13.48], [5.86, 7.67, 15.0], [-2.92, 5.48, 14.97], [-2.08, 8.39, 15.01], [-0.82, 3.32, 14.99], [0.01, 6.21, 14.98], [0.84, 9.12, 15.0], [1.28, 1.16, 15.02], [2.12, 4.05, 14.97], [2.93, 6.95, 15.01], [9.21, 0.42, 15.01], [4.21, 1.87, 14.98], [5.04, 4.78, 14.98], [7.14, 2.58, 14.96], [4.19, 8.17, 16.4], [6.29, 5.99, 16.36], [-3.74, 8.89, 16.4], [8.38, 3.81, 16.36], [-1.66, 6.71, 16.38], [-0.82, 9.61, 16.39], [-0.4, 1.64, 16.41], [0.43, 4.54, 16.37], [1.27, 7.44, 16.39], [7.55, 0.91, 16.39], [2.53, 2.38, 16.38], [3.36, 5.27, 16.37], [5.46, 3.09, 16.36], [5.88, 7.7, 17.77], [-2.9, 5.51, 17.74], [-2.06, 8.42, 17.77], [-0.82, 3.34, 17.78], [0.02, 6.24, 17.78], [0.86, 9.15, 17.81], [1.28, 1.18, 17.78], [2.1, 4.08, 17.76], [2.93, 6.98, 17.79], [9.23, 0.45, 17.82], [4.2, 1.91, 17.77], [5.03, 4.8, 17.74], [7.13, 2.6, 17.76], [-4.0, 8.76, 1.68], [0.12, 1.73, 1.7], [-1.23, 4.12, 1.67], [-2.61, 6.44, 1.65], [-1.25, 8.78, 1.63], [2.86, 1.69, 1.69], [1.49, 4.08, 1.68], [0.1, 6.44, 1.67], [1.5, 8.78, 1.67], [5.61, 1.68, 1.65], [4.22, 4.02, 1.66], [2.84, 6.38, 1.67], [4.21, 8.76, 1.68], [8.32, 1.73, 1.67], [6.94, 4.06, 1.64], [5.54, 6.39, 1.66], [-2.58, 8.0, 3.88], [1.48, 0.95, 3.89], [0.12, 3.32, 3.88], [-1.24, 5.67, 3.89], [0.14, 8.01, 3.88], [4.22, 0.93, 3.85], [2.86, 3.28, 3.87], [1.49, 5.65, 3.88], [2.86, 8.0, 3.86], [6.94, 0.94, 3.87], [5.58, 3.29, 3.86], [4.21, 5.63, 3.88], [5.56, 7.99, 3.88], [9.65, 0.95, 3.88], [8.29, 3.31, 3.87], [6.92, 5.64, 3.87], [-1.22, 7.25, 6.09], [2.87, 0.18, 6.07], [1.5, 2.54, 6.08], [0.14, 4.9, 6.09], [1.49, 7.25, 6.08], [5.58, 0.18, 6.08], [4.21, 2.53, 6.06], [2.86, 4.87, 6.08], [4.23, 7.22, 6.09], [2.88, 9.6, 6.08], [6.94, 2.54, 6.11], [5.58, 4.87, 6.12], [-3.93, 7.23, 6.08], [0.15, 0.18, 6.08], [-1.22, 2.55, 6.09], [-2.59, 4.89, 6.11], [0.18, 6.52, 8.32], [-1.19, 8.89, 8.3], [2.84, 1.79, 8.29], [1.45, 4.14, 8.32], [2.8, 6.45, 8.23], [1.54, 8.88, 8.2], [5.56, 1.78, 8.28], [4.15, 4.09, 8.3], [5.59, 6.4, 8.34], [4.28, 8.78, 8.27], [8.3, 1.81, 8.28], [6.91, 4.08, 8.37], [-2.53, 6.5, 8.3], [-3.91, 8.82, 8.28], [0.12, 1.79, 8.28], [-1.25, 4.17, 8.34], [-0.95, 5.91, 10.52], [-2.5, 8.14, 10.46], [4.17, 1.15, 10.47], [2.66, 3.39, 10.49], [4.7, 5.07, 10.55], [3.36, 7.13, 10.55], [5.55, -1.1, 10.56], [8.1, 3.21, 10.55], [5.72, 8.06, 10.45], [9.72, 0.98, 10.45], [7.2, 5.72, 10.52], [1.44, 1.02, 10.44], [-0.05, 3.37, 10.5], [7.69, -0.25, 10.41]]}, "run_times": ["search for forms and paths on the learned potential PET-MAD, 28 runs (107 to 185 atoms): 2 to 2,130 s each on 8 vCPUs (AMD EPYC, Intel Xeon).", "search for forms and paths on the learned potential PET-MAD, 2 runs (183 to 185 atoms): 9,755 to 10,762 s each on 16 vCPUs (AMD EPYC, Intel Xeon).", "force constants on the learned potential PET-MAD, from which DFT's optimiser starts, 29 runs (183 to 185 atoms): 62 to 417 s each on 8 vCPUs (AMD EPYC, Intel Xeon).", "r²SCAN relaxations of forms, paths and saddles in the DFT code, 34 runs (183 to 185 atoms): 21 to 341 s each on one H100.", "r²SCAN single point, with a search for lower electronic states, in the DFT code, 18 runs (107 to 185 atoms): 40 to 90 s each on one H100.", "PBEsol stresses of the perfect crystal, for its lattice, in the DFT code (1 atoms): 5 s on 16 vCPUs (AMD EPYC).", "PBEsol single point, with a search for lower electronic states, in the DFT code, 10 runs (107 to 185 atoms): 21 to 42 s each on one H100.", "RPBE stresses of the perfect crystal, for its lattice, in the DFT code (1 atoms): 5 s on 16 vCPUs (AMD EPYC).", "RPBE single point, with a search for lower electronic states, in the DFT code, 10 runs (107 to 185 atoms): 27 to 48 s each on one H100.", "r²SCAN single point, with a search for lower electronic states, in the DFT code, 2 runs (108 to 184 atoms): 49 to 62 s each on one H200.", "PBEsol single point, with a search for lower electronic states, in the DFT code, 2 runs (108 to 184 atoms): 20 to 35 s each on one H200.", "RPBE single point, with a search for lower electronic states, in the DFT code, 2 runs (108 to 184 atoms): 27 to 34 s each on one H200.", "r²SCAN relaxations of forms, paths and saddles in the DFT code, 6 runs (107 to 108 atoms): 305 to 2,623 s each on 8 vCPUs (AMD EPYC, Intel Xeon).", "PBEsol single point, with a search for lower electronic states, in the DFT code (107 atoms): 98 s on 16 vCPUs (AMD EPYC).", "RPBE single point, with a search for lower electronic states, in the DFT code (107 atoms): 195 s on 16 vCPUs (Intel Xeon 6975P-C)."]}